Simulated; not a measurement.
{"formula": "Ni5CuGa6", "space_group": "Cmmm", "property": "plasma frequency and Fermi velocity", "method": {"name": "r²SCAN", "program": "The DFT code and BoltzTraP2 26.3.1", "known_error": "In our tests on 28 metals, its plasma frequencies missed the measured ones by 13% in the median and were mostly too high, most of all in the magnets Fe and FeSn, at 1.7 and 2.6 times the measured."}, "notes": ["BoltzTraP2 interpolated the bands from 1632 irreducible k-points. The sums over the Fermi surface are at 300 K, without spin–orbit coupling. The plasma frequency is Drude's, unscreened. All electrons are taken to have one mean free path λ, which isn't calculated. Correlations that make electrons heavier are left out."], "structure": {"cell": {"a": 4.099, "b": 12.319, "c": 5.748}, "sites": [["Ni", "2a", 0, 0, 0], ["Ni", "4i", 0, 0.3367, 0], ["Ni", "4j", 0, 0.3349, 0.5], ["Cu", "2d", 0, 0, 0.5], ["Ga", "4l", 0, 0.5, 0.2463], ["Ga", "8n", 0, 0.1698, 0.2468]], "relaxed_in": "r²SCAN", "starting_structure": "a calculated one from the Alexandria database"}, "values": {"plasma_frequency_eV": 6.47, "rms_fermi_velocity_1e5_m_per_s": 7.5, "resistivity_times_mean_free_path_1e-16_ohm_m2": 9.09, "lowest_plasma_frequency_eV": 6.11, "highest_plasma_frequency_eV": 6.93, "resistivity_times_mean_free_path_along_best_axis_1e-16_ohm_m2": 8.25, "resistivity_times_mean_free_path_along_worst_axis_1e-16_ohm_m2": 9.95}, "ground_state": {"method": "r²SCAN", "program": "dft", "energy_above_hull_meV_per_atom": 73, "magnetic_order": "none"}, "notes_on_the_results": {"notes": ["The plasma frequency is 6.93 eV along a, 6.34 along c and 6.11 along b, with a root mean square of 6.47. On their own k-mesh, these sums have 0.34 states per eV and atom at the Fermi level.", "The resistivity times λ is 8.25 × 10⁻¹⁶ Ω m² along a, 9.22 along c and 9.95 along b, with a harmonic mean of 9.09."]}, "run_times": {"this_property": ["r²SCAN single point with band energies, 8 runs (12 atoms, 320 k-points): from 11 s (bands at 99 k-points) to 27 s (bands at 320 k-points) on 16 vCPUs (AMD EPYC), summing to 2.5 min.", "BoltzTraP2, band interpolation and Boltzmann transport, 4 runs (12 atoms): from 16 s (6 bands, 99 irreducible k-points) to 31 s (8 bands, 1,632 irreducible k-points) on 4 vCPUs (AMD EPYC), summing to 84 s.", "Together these used 46 vCPU-minutes."]}}